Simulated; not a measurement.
{"formula": "CsOH·3H2O", "space_group": "P2_1/c", "property": "refractive index and optical absorption", "method": {"name": "r²SCAN+rVV10 by independent particles, moved to HSE06's gap, without excitons, local fields, phonons or spin–orbit coupling", "program": "dft", "known_error": "In our tests on 54 crystals with direct gaps over 1.2 eV, it missed the refractive index measured below the gap by 3% on average, while Abbe numbers were about a quarter too high, and absorption near the edge was often only half the measured."}, "notes": ["Local fields would lower the index and the absorption most for light polarised perpendicular to its chains.", "The onsets share the error of HSE06's gap. In our tests on 19 crystals other than halides to which it gave over 6 eV, HSE06 missed the measured gap, mostly an edge of absorption, by 0.65 eV on average, and was usually too narrow.", "The remaining notes are on the crystal's structure and ground state.", "The gap in r²SCAN+rVV10 is typically 20 to 30% too narrow, by our tests."], "structure": {"cell": {"a": 8.597, "b": 5.923, "c": 12.125, "beta": 127.78}, "sites": [["Cs", "4e", 0.1822, 0.1578, 0.2428], ["O", "4e", 0.002, 0.7067, 0.0973], ["O", "4e", 0.2696, 0.6281, 0.4361], ["O", "4e", 0.3042, 0.5345, 0.111], ["O", "4e", 0.4957, 0.1831, 0.1369], ["H", "4e", 0.1129, 0.1207, 0.4807], ["H", "4e", 0.1152, 0.6448, 0.1048], ["H", "4e", 0.3013, 0.6491, 0.0518], ["H", "4e", 0.3419, 0.5129, 0.5102], ["H", "4e", 0.3532, 0.6577, 0.4073], ["H", "4e", 0.4294, 0.6295, 0.263], ["H", "4e", 0.4235, 0.1724, 0.6268]], "relaxed_in": "r²SCAN+rVV10", "starting_structure": "a measured one from the Crystallography Open Database"}, "values": {"refractive_index_at_long_wavelengths": 1.52, "electronic_permittivity": 2.31, "refractive_index_at_589_nm": 1.53, "birefringence_at_long_wavelengths": 0.005, "birefringence_at_589_nm": 0.005, "abbe_number": 72, "onset_of_direct_absorption_at_1_per_μm_eV": 6.83, "onset_above_band_gap_eV": 0.32, "onset_of_direct_absorption_at_10_per_μm_eV": 7.85, "direct_absorption_at_589_nm_per_μm": 0, "efficiency_of_an_ideal_solar_cell_0.5_μm_thick_by_direct_absorption_percent": 0.0}, "ground_state": {"method": "r²SCAN+rVV10", "program": "dft", "energy_above_hull_meV_per_atom": 0, "magnetic_order": "none"}, "notes_on_the_results": {"notes": ["Every transition is moved up by 1.18 eV, which makes the least direct gap 6.51 eV, as in HSE06. That is also its band gap.", "The transition across r²SCAN+rVV10's least direct gap, at Γ, is forbidden or nearly so: its Kane energy 2|p|²/m is under 0.01 eV. The first transition at that point whose mean Kane energy is 1 eV or more lies 1.06 eV higher.", "Direct absorption that is under 1 per μm, but can still matter in a thick piece, begins at the least direct gap of 6.51 eV.", "Some polarisation reaches 1 per μm at 6.71 eV, and at 7.07 eV all of them do, a spread of 0.36 eV. The first polarisation lies nearly perpendicular to the bc plane and the last at 5° from c, 87° apart.", "Up to 14 eV, the mean ε₂, smoothed, has peaks of 1.8 at 9.8 eV and 1.2 at 11.6 eV.", "The remaining notes are on the crystal's structure and ground state.", "Its volume ends 6% smaller than in the measured structure from which it began. The calculation leaves out thermal and zero-point expansion."]}, "run_times": {"this_property": ["HSE06 single point with band energies (48 atoms, 12 k-points, bands at 7 k-points): 39 s on 16 vCPUs (AMD EPYC).", "r²SCAN+rVV10 single point with independent-particle optics, 2 runs (48 atoms, 36 k-points): 25 s (1 k-point for the optics, 79 empty bands) and 2.8 min (118 empty bands) on 16 vCPUs (AMD EPYC).", "Together these used 61 vCPU-minutes."]}}